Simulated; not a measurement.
{"formula": "Cu3N", "space_group": "Pm-3m", "property": "point defect", "of": {"defect": "P on N's site"}, "method": {"name": "HSE06 supercell at one k-point, with the atoms held where r²SCAN left them after a search in PBEsol, and corrected for its size", "program": "VASP 6.6.1, with our DFT code for the band gap and the permittivities, and pydefect 0.10.1 for the correction", "known_error": "This sort of defect wasn't checked systematically, but donors' levels deeper than 0.1 eV were 0.3 eV from measured ones on average, and anion vacancies' 0.5 eV."}, "notes": ["Charges from +2 to −2 were calculated, in a supercell of 64 atoms whose images lie 10.7 Å apart. There, at one mean-value k-point, away from Γ, VASP relaxed eleven defect structures with PBEsol, and then, with r²SCAN, the best at each charge that the defect held. A relaxation stops, often at its first step in the second functional, once it is predicted to gain under 4 meV more in the first or 8 meV in the second, and that gain is counted. One that runs out of steps may have up to 50 meV left. The size correction (after Kumagai and Oba) uses a static permittivity of 12.9.", "VASP then ran HSE06 on one of the defect's structures and on the perfect cell, with the atoms held. Those are the states that were stable in r²SCAN or might become so, and the hybrid hasn't tested any other charge. The valence-band top is the perfect cell's highest level, moved by r²SCAN's step from its k-point to the true top, and the gap of 0.9 eV is HSE06's by our DFT code.", "An electron that might trap itself beside it wasn't sought. Only the nearest neighbours are listed, so longer bonds may be left out."], "caution": "The crystal's structure or ground state is in some doubt; see the notes after the results.", "values": {"host_band_gap_eV": 0.87, "stable_charges": [0], "transition_levels": []}, "structure": {"cell": {"a": 3.788}, "sites": [["Cu", "3c", 0, 0.5, 0.5], ["N", "1b", 0.5, 0.5, 0.5]], "relaxed_in": "r²SCAN", "starting_structure": "a measured one from the Crystallography Open Database"}, "ground_state": {"method": "r²SCAN", "program": "our DFT code", "energy_above_hull_meV_per_atom": 242, "magnetic_order": "none"}, "notes_on_the_results": {"notes": ["The defect is neutral at every Fermi level, with no level found in the gap. No positive state was found to be stable in the gap. No negative state was found to be stable in the gap.", "Counting from the valence-band top, the study from r²SCAN's energies, in the same gap, has no level in the gap.", "At a charge of 0, it has 6 Cu at 2.05 to 2.07 Å, where N had 6 Cu at 1.89 Å.", "The remaining notes are on the crystal's structure and ground state.", "Learned potentials relaxed some other structures of this formula and put them higher, and DFT didn't calculate them, so one may still be lower.", "In r²SCAN, a gap as narrow as this crystal's is often half the real one, or less."]}, "run_times": {"this_property": ["Our DFT code, r²SCAN single point (4 atoms, 256 k-points): 4 s on 4 vCPUs (AMD EPYC).", "Our DFT code, HSE06 single point with band energies (4 atoms, 256 k-points, bands at 1 k-point): 12 s on 16 vCPUs (AMD EPYC).", "Our DFT code, HSE06 single point (4 atoms, 256 k-points): 6 s on 16 vCPUs (AMD EPYC).", "Our DFT code, r²SCAN single point with band energies (4 atoms, 500 k-points, bands at 4 k-points): 5 s on 4 vCPUs (AMD EPYC).", "Our DFT code, r²SCAN DFPT Γ-point phonons, permittivity and Born charges with their ground state (4 atoms, 500 k-points, 5,324-point k-mesh for the density and further k-points of its own for the field's response): 89 s on 4 vCPUs (Intel Xeon).", "pydefect, finite-size charge corrections, 10 runs: 2 to 4 s each on 4 vCPUs (AMD EPYC), summing to 29 s.", "Its runs, timed or not, include those on the perfect crystal, and the semilocal search for the defect's structures."]}}